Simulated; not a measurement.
{"formula": "BaCaSi2", "space_group": "Amm2", "property": "Bader charges", "method": {"name": "r²SCAN, with Bader's analysis of the density", "program": "our DFT code", "known_error": "In our tests on over 100 crystals, our DFT code's and VASP's mean charges of an element differed by 0.01 e in the median, and by about 0.3 e at most, in perchlorates, where our DFT code's match a calculation with all the electrons."}, "notes": ["Sites are numbered by element in the order of the structure's list, and are given only where an element's atoms differ by 0.05 e or more.", "A Bader charge is not an oxidation state: in a salt it's usually smaller, and in an alloy it also counts how the atoms share the space.", "Our own script averages the atoms' charges, and gives any maximum of the density on a bond between two like atoms of a non-metal or metalloid to those atoms.", "Electrons between the atoms, as in an electride, count as an atom's unless the density has a maximum there."], "structure": {"cell": {"a": 4.011, "b": 4.733, "c": 11.936}, "sites": [["Ba", "2a", 0, 0, 0], ["Ca", "2b", 0.5, 0, 0.2691], ["Si", "2a", 0, 0, 0.7156], ["Si", "2b", 0.5, 0, 0.5959]], "relaxed_in": "r²SCAN", "starting_structure": "a calculated one from the Open Quantum Materials Database"}, "values": {"mean_charges_e": {"Ba": 1.09, "Ca": 1.34, "Si": -1.22}, "charges_of_unlike_sites_e": {"Si1": -1.26, "Si2": -1.18}, "mean_basin_volumes_Å3": {"Ba": 29.7, "Ca": 16.7, "Si": 33.4}}, "ground_state": {"method": "r²SCAN", "program": "our DFT code", "energy_above_hull_meV_per_atom": 44, "magnetic_order": "none"}, "run_times": {"this_property": ["Our DFT code, r²SCAN single point with Bader charges (4 atoms, 1,920 k-points): 33 s on 4 vCPUs (AMD EPYC)."]}}